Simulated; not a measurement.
{"formula": "RbNa2SbCl6", "space_group": "R3", "property": "refractive index and optical absorption", "method": {"name": "r²SCAN+rVV10 by independent particles, moved to HSE06's gap, without excitons, local fields, phonons or spin–orbit coupling", "program": "dft", "known_error": "In our tests on 54 crystals with direct gaps over 1.2 eV, it missed the refractive index measured below the gap by 3% on average, while Abbe numbers were about a quarter too high, and absorption near the edge was often only half the measured."}, "notes": ["The onsets rest on HSE06's gap, which is too narrow in such halides, and leave out excitons, which lower a real edge and so take back part of that error. In our tests on five, that gap lay from 1.5 eV under the measured edge of absorption to 0.3 above it.", "Coordinates of k are in the reciprocal axes of the conventional cell.", "The remaining notes are on the crystal's structure and ground state.", "The gap of a halide in r²SCAN+rVV10 is typically 25 to 35% too narrow, by our tests.", "With spin–orbit coupling a gap in r²SCAN+rVV10 is usually too narrow, so it needn't be nearer the real one than the gap without."], "caution": "Some of these results are doubtful; see the notes after them.", "structure": {"cell": {"a": 7.173, "c": 18.976}, "sites": [["Rb", "3a", 0, 0, 0], ["Na", "3a", 0, 0, 0.2056], ["Na", "3a", 0, 0, 0.7286], ["Sb", "3a", 0, 0, 0.5305], ["Cl", "9b", -0.0032, 0.325, 0.1278], ["Cl", "9b", 0.1028, 0.7429, 0.2855]], "relaxed_in": "r²SCAN+rVV10", "starting_structure": "a calculated one from the Alexandria database"}, "values": {"refractive_index_at_long_wavelengths": 1.81, "electronic_permittivity": 3.28, "refractive_index_at_589_nm": 1.87, "refractive_index_at_589_nm_by_polarisation": {"across c": 1.88, "along c": 1.85}, "birefringence_at_long_wavelengths": 0.019, "birefringence_at_589_nm": 0.025, "abbe_number": 19, "onset_of_direct_absorption_at_1_per_μm_eV": 4.55, "onset_above_band_gap_eV": 0.06, "onset_of_direct_absorption_at_10_per_μm_eV": 4.62, "direct_absorption_at_589_nm_per_μm": 0, "efficiency_of_an_ideal_solar_cell_0.5_μm_thick_by_direct_absorption_percent": 0.0}, "ground_state": {"method": "r²SCAN+rVV10", "program": "dft", "energy_above_hull_meV_per_atom": 42, "magnetic_order": "none"}, "notes_on_the_results": {"notes": ["Every transition is moved up by 0.60 eV, which makes the least direct gap 4.55 eV, as in HSE06. The band gap in HSE06 is 4.49 eV, and without phonons nothing is absorbed between the two.", "The transition across r²SCAN+rVV10's least direct gap, at the zone-boundary point k = (0, 0, 1.5), is allowed: its Kane energy 2|p|²/m is 1.06 eV, as a mean over polarisations (0.00 across c and 3.2 along c).", "The polarisations' onsets lie close together: their spread, from where one reaches 1 per μm to where all do, is 0.04 eV.", "Up to 12 eV, the mean ε₂, smoothed by 0.1 eV, has peaks of 8.3 at 4.8 eV, 7.3 at 6.7 eV, 2.2 at 8.5 eV and 3.5 at 10.7 eV.", "Spin–orbit coupling, which is left out, narrows the least direct gap by 0.21 eV, and may move the onsets by as much."]}, "run_times": {"this_property": ["HSE06 single point with band energies (10 atoms, 25 k-points, bands at 6 k-points): 37 s on 16 vCPUs (Intel Xeon).", "r²SCAN+rVV10 single point with independent-particle optics (10 atoms, 4×4×4 k-mesh, 93 bands, k·p interpolation between the k-points): 55 s on 4 vCPUs (Intel Xeon).", "r²SCAN+rVV10 single point with independent-particle optics (10 atoms, 4×4×4 k-mesh, 1 k-point for the optics, 25 empty bands): 65 s on 4 vCPUs (Intel Xeon).", "Together these used 18 vCPU-minutes."]}}